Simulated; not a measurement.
{"formula": "BaZnO2", "space_group": "P3_121", "property": "lattice thermal conductivity", "of": {"temperature_K": 600}, "method": {"name": "the phonons' Boltzmann equation with three-phonon, four-phonon and isotope scattering, and wave-like tunnelling between branches, on forces from r²SCAN", "program": "The DFT code, phono3py 4.13 and FourPhonon 1.3, with our own scripts for the force constants", "known_error": "In our tests near 300 K, some in PBEsol, crystals that were too anharmonic for this method or had imaginary modes came out at 0.3 to 4 times the measured value."}, "notes": ["Wavevectors q are in the reciprocal axes of the conventional cell.", "The remaining notes are on the crystal's structure and ground state.", "The gap in r²SCAN is typically 20 to 30% too narrow, by our tests."], "caution": "Some of these results are doubtful; see the notes after them.", "values": {"conductivity_W_per_m_K": null}, "structure": {"cell": {"a": 5.881, "c": 6.729}, "sites": [["Ba", "3a", 0.346, 0, "1/3"], ["Zn", "3b", 0.4162, 0, "5/6"], ["O", "6c", 0.1272, 0.7036, 0.9593]], "relaxed_in": "r²SCAN", "starting_structure": "a measured one from the Crystallography Open Database"}, "ground_state": {"method": "r²SCAN", "program": "dft", "energy_above_hull_meV_per_atom": 0, "magnetic_order": "none"}, "notes_on_the_results": {"notes": ["The conductivity isn't settled at 600 K, since in displacements as large as thermal motion's the cubic forces are 30.1% of the harmonic ones, and we trust this perturbation theory only up to 30%. The fitted force constants give no imaginary phonon.", "The solution itself came to 1.55 W/(m K), as a mean over directions. That and the figures below may be far off, and count as no values. In our tests, crystals that were too anharmonic mostly came out at 0.4 to 0.9 times their measured conductivities, but CuI at 4 times. The force constants were fitted to the forces in 118 randomly displaced supercells, with Born charges found by perturbation theory with r²SCAN.", "By direction, the solution came to 1.49 W/(m K) in the plane of a and b, and 1.67 along c.", "The heat capacity is 2.37 MJ/(m³ K). In displacements as large as classical thermal motion's, the cubic forces are 30% of the harmonic ones. The strongest bonds set that figure, which says little of a loosely held atom. Over all the modes, most of which carry little heat, the phonons' widths are on average 7.6% of their frequencies. Four-phonon collisions make 17% of the scattering of those that carry the heat.", "Half of the heat is carried by phonons below 40 cm⁻¹, and nine tenths below 98, in a spectrum that reaches 633 and whose widest gap runs from 381 to 506. Half is carried by free paths of over 18 nm, in modes that hold 0.40% of the heat capacity. Half is carried by phonons that are faster than 2.3 km/s, and half by those that live longer than 7.9 ps. These medians follow whichever modes still carry the heat, so more scattering can raise them.", "By frequency, in steps of 20 cm⁻¹ from zero, the shares of the heat are 13, 38, 22, 12, 6, 2, 2 and 2%, with 5% above 160. By branch, counted from the lowest at each wavevector, the first 6 carry 25, 26, 32, 1, 2 and 2%, and the other 30 together 13%.", "These are the 8 modes with the largest shares of the heat on this mesh of 729 wavevectors, each with its number of equivalent wavevectors, its frequency, speed and lifetime, and their joint share: branch 3 at q = (1/9, 0, 0), ×6, 34 cm⁻¹, 4.6 km/s, 16 ps, 9.7%; branch 1 at q = (1/9, 0, 0), ×6, 18 cm⁻¹, 2.5 km/s, 30 ps, 5.3%; branch 3 at q = (1/9, 0, 1/9), ×6, 44 cm⁻¹, 4.7 km/s, 8.6 ps, 4.4%; branch 3 at q = (0, 1/9, 1/9), ×6, 45 cm⁻¹, 4.6 km/s, 7.9 ps, 3.9%; branch 2 at q = (1/9, 0, 0), ×6, 19 cm⁻¹, 2.6 km/s, 20 ps, 3.8%; branch 3 at q = (0, 0, 1/9), ×2, 26 cm⁻¹, 4.7 km/s, 18 ps, 3.0%; branch 2 at q = (0, 1/9, 1/9), ×6, 22 cm⁻¹, 2.4 km/s, 21 ps, 2.8%; branch 2 at q = (1/9, 0, 1/9), ×6, 23 cm⁻¹, 2.4 km/s, 18 ps, 2.5%. The modes nearest Γ also stand for the longer waves that the mesh misses, so their shares, and those of the lowest frequencies, depend on the mesh. The four-phonon rates are sampled at random, so the lifetime and share of a mode that is scattered mostly that way can be far off.", "It would be 16% higher without four-phonon scattering, the same with one isotope of each element, and the same by relaxation times, which treat every collision as resisting the flow. Tunnelling between modes gives 26% of it, or 0.41 W/(m K), which is left out of the shares of the heat above. Tunnelling isn't calculated again for any figure in grains, with one isotope or without four-phonon scattering. Our own correction for the longest sound waves, which phono3py's mesh samples poorly, gives 13% of the conductivity. In grains of 100 nm, whose walls scatter every phonon, it is 1.27 W/(m K), or 82% as much.", "At 600 K its phonons are strongly damped. Heat then also shifts their frequencies, which is left out, and can change the value by a third or more.", "A separate calculation of its harmonic spectrum, by frozen waves, found no imaginary mode at its own wavevectors."]}, "run_times": {"this_property": ["Drawing of randomly displaced supercells: 1 s on 4 vCPUs (Intel Xeon).", "r²SCAN single point, 82 runs: from 13 s (36 atoms, 6 k-points) to 79 s (60 atoms, 4 k-points) on 4 vCPUs, summing to 41 min.", "r²SCAN single point, 40 runs: from 10 s to 54 s (both of those: 60 atoms, 6 k-points) on 16 vCPUs, summing to 13 min.", "r²SCAN DFPT permittivity and Born charges with their ground state (12 atoms, 100 k-points, 144-point k-mesh for the field's response in a reduced basis): 57 s on 16 vCPUs (AMD EPYC).", "phono3py and FourPhonon, phonon Boltzmann transport with three-phonon scattering and randomly sampled four-phonon processes, after a fit of force constants to given forces (12 atoms, 729 three-phonon q-points): 1.9 min on 16 vCPUs (AMD EPYC).", "Together these used 7.0 vCPU-hours."]}}